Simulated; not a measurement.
{"formula": "RhPd5Zn6", "space_group": "Cmmm", "property": "relaxed structure and formation energy", "method": {"name": "r²SCAN", "program": "dft", "known_error": "On alloys and other crystals with few anions or none in our tests, it missed measured formation enthalpies by 0.05 eV per atom and volumes by 1.5% on average. Its competing phases and elements may have used any of our builds. Put on one zero, their energies agreed within 0.13 meV per atom in nine of ten, but about one magnetic run in fifty ended in another state."}, "notes": ["A learned potential took the relaxation's first steps, and DFT finished it. No distortion of lower symmetry was looked for, except any that an order of spins or orbitals brings, so the crystal may be unstable against one.", "The hull is built from a list of measured and predicted phases of these elements, in the same method. Most of those were relaxed by a learned potential and then loosely by DFT, which in a few left the potential's cell as it was.", "In our tests the cohesive energies of 22 transition metals missed by 0.4 eV per atom on average, and a compound carries its elements' errors in proportion.", "The states at the Fermi level are averaged over about 0.1 eV.", "A label such as Pd1 counts that element's sites, in the structure's order.", "The formation energy is relative to fcc Rh, fcc Pd (ferromagnetic in r²SCAN, unlike the real metal; the moments lower that metal by about 10 meV per Pd atom) and hcp Zn.", "Our list of phases has no other structure of this formula, so none was compared."], "values": {"formation_energy_eV_per_atom": -0.588, "energy_above_hull_meV_per_atom": 1, "cohesive_energy_eV_per_atom": 3.49, "band_gap_eV": 0.0, "states_at_fermi_level_per_eV_per_atom": 0.27, "unenhanced_sommerfeld_coefficient_mJ_per_K2_per_mol_of_atoms": 0.64, "density_g_per_cm3": 10.32, "volume_Å3_per_atom": 13.78, "magnetic_order": "none", "dimensions_of_bonding": 3, "is_polar": false, "nearest_neighbours_Å": {"Rh–Zn": 2.59, "Pd–Zn": 2.61}, "neighbours": {"Rh": "8 Zn (4 at 2.59 and 4 at 2.60 Å) and 4 Pd at 2.98 Å", "Pd1": "8 Zn (4 at 2.61 and 4 at 2.63 Å) and 4 Pd at 2.98 Å", "Pd2": "8 Zn at 2.61 Å, 2 Pd at 2.95 Å and 2 Rh at 2.98 Å", "Pd3": "8 Zn (6 at 2.63 and 2 at 2.64 Å) and 4 Pd (2 at 2.95 and 2 at 2.98 Å)", "Zn1": "2 Rh at 2.60 Å, 6 Pd (2 at 2.61, 2 at 2.63 and 2 at 2.64 Å) and 5 Zn (4 at 2.96 and 1 at 3.07 Å)", "Zn2": "1 Rh at 2.59 Å, 7 Pd (4 at 2.61 and 3 at 2.63 Å) and 4 Zn (2 at 2.96 and 2 at 3.00 Å)"}, "lowest_mixture_of_other_formulas": [{"formula": "RhPd3Zn4", "space_group": "Pmmm", "share_of_atoms": 0.667, "formation_energy_eV_per_atom": -0.586, "structure_is_from": "Alexandria"}, {"formula": "PdZn", "space_group": "P4/mmm", "share_of_atoms": 0.333, "formation_energy_eV_per_atom": -0.596, "structure_is_from": "the Materials Project"}], "energy_above_that_mixture_meV_per_atom": 1}, "structure": {"cell": {"a": 4.203, "b": 12.606, "c": 6.241}, "sites": [["Rh", "2a", 0, 0, 0], ["Pd", "2d", 0, 0, 0.5], ["Pd", "4i", 0, 0.3322, 0], ["Pd", "4j", 0, 0.3323, 0.5], ["Zn", "4l", 0, 0.5, 0.2456], ["Zn", "8n", 0, 0.165, 0.2478]], "relaxed_in": "r²SCAN", "before_relaxation": {"source": "a calculated one from the Alexandria database", "space_group": "Cmmm", "cell": {"a": 4.23, "b": 12.712, "c": 6.382}, "sites": [["Rh", "2a", 0, 0, 0], ["Pd", "2d", 0, 0, 0.5], ["Pd", "4i", 0, 0.3321, 0], ["Pd", "4j", 0, 0.3321, 0.5], ["Zn", "4l", 0, 0.5, 0.2461], ["Zn", "8n", 0, 0.1647, 0.2479]]}}, "notes_on_the_results": {"notes": ["The relaxed crystal is itself among the listed phases, one from Alexandria.", "No lower state came from starting with parallel or opposed spins."]}, "run_times": {"relaxation_and_ground_state": ["The learned potential PET-MAD, first guess at the structure, which DFT may not use (12 atoms): 15 s on 4 vCPUs (AMD EPYC).", "r²SCAN single point, 6 runs (12 atoms): from 12 s (192 k-points, light settings) to 31 s (540 k-points) on 4 vCPUs (AMD EPYC), summing to 2.1 min.", "r²SCAN single point, 4 runs (24 atoms, 96 k-points, spin-polarised, light settings): 15 to 23 s each on 16 vCPUs (AMD EPYC), summing to 81 s.", "r²SCAN relaxation, 2 runs (12 atoms): 18 s (540 k-points, 5 steps) and 29 s (216 k-points, 11 steps) on 16 vCPUs (AMD EPYC).", "r²SCAN single point with band energies (12 atoms, 320 k-points, bands at 220 k-points): 18 s on 16 vCPUs (AMD EPYC).", "Together these used 48 vCPU-minutes."]}}